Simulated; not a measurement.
{"title": "The residual resistivity of Al6Re (space group Cmcm) with a long-range order of 0.75", "composition, at.%": {"Al": 85.7, "Re": 14.3}, "the perfect crystal": "Al6Re (space group Cmcm), Cmcm (63)", "series": ["The residual resistivity of Al6Re (space group Cmcm) as it loses its order", "The residual resistivity of aluminides with a long-range order of about 0.75"], "method": "The Kubo–Greenwood formula, summed by our own script on the levels and velocities of plane-wave PAW DFT in VASP 6.6.1, in r²SCAN, PBEsol and LDA, all on structures that PBEsol relaxed at 400 eV on 2×2×2 k-points. Each method has one self-consistent run on each cell, on 8 other inequivalent k-points, at 400 eV, with a Gaussian smearing of 0.1 eV and the PBE PAW datasets Al and Re. The runs have no spin, and no moments were tried. A periodic cell conducts perfectly by itself, so each one's conductivity, as a mean over directions, was summed with an added scattering rate η of 0.1 to 0.5 eV (a Lorentzian's half width), and fitted to 1/(ρ + aη) + cη. The result is the cells' mean ρ, and the extrapolation is our own. The atoms are at rest, so it leaves out phonons, as well as grain boundaries, surfaces, spin–orbit coupling and localisation beyond the cell.", "structures found by": "Three supercells of different shapes each had 168 Al and 28 Re sites. In each, 6 random atoms of each element swapped places. The long-range order is 1 less the shares of each element's sites that hold the other, so that 0 is random. Each cell was shaken and relaxed on the learned potential PET-MAD, and PBEsol then relaxed its atoms and its cell. The disorder is frozen in, and wasn't annealed. We didn't calculate whether the crystal would hold so much, or would hold it in this form, so a real film may instead have other defects, clusters or a second phase.", "our tests": "We compared about 680 of our results with about 3 defects for each 100 sites, in PBEsol, with the dilute limit by another method and program, which they needn't match exactly. In hosts with ample carriers, about 530 defects with no spin gave a median of 0.99 times that limit, with four fifths between 0.78 and 1.22 times, and all between 0.3 and 2.5. Another 70 weak scatterers, whose limit is under 5 µΩ·cm, gave 0.8 to 2.3 times, and 34 that were run with spin 0.2 to 1.9. In semimetals and other hosts with few carriers, 46 gave 0.1 to 3.3 times. That leaves out the cases that we call unresolved and ten whose guests lay in another place, and no larger amount was compared. The functionals share these errors, so their spread is no bound on them.", "lab check": "This method narrowly passed its lab check on crystals. r²SCAN (or PBEsol, for three with moments) was off by a factor of 1.32 on average, where our limit for passing is 1.35, against the measured residual resistivities of 21 crystals with 2 to 26% of vacancies or solutes. It gave 0.6 to 1.3 times the measured value, but 3.5 times for one nitride whose perfect crystal is unstable. It put in the right order all ten pairs that differ only in amount, and whose measured values differ by over 20%. None had interstitials or exchanged atoms, and none was of NiAl, TiN, Ru, Mo, Rh or Ir.", "doubts": ["Some of these results are doubtful; see the notes after them."], "results": {"r²SCAN": {"the residual resistivity, in µΩ·cm": 169, "the same from each cell alone, µΩ·cm": [160, 176, 171], "the same from η of 0.2 to 0.6 eV, µΩ·cm": 169, "the same for the perfect crystal, which should give zero, µΩ·cm": 10.0, "states at the Fermi level, per eV and atom": 0.31, "the perfect crystal's states there": 0.21, "energy over the perfect crystal, eV per atom": 0.095}, "PBEsol": {"the residual resistivity, in µΩ·cm": 162, "the same from each cell alone, µΩ·cm": [153, 169, 163], "the same from η of 0.2 to 0.6 eV, µΩ·cm": 161, "the same for the perfect crystal, which should give zero, µΩ·cm": 11.2, "states at the Fermi level, per eV and atom": 0.34, "the perfect crystal's states there": 0.22, "energy over the perfect crystal, eV per atom": 0.089}, "LDA": {"the residual resistivity, in µΩ·cm": 161, "the same from each cell alone, µΩ·cm": [153, 169, 162], "the same from η of 0.2 to 0.6 eV, µΩ·cm": 160, "the same for the perfect crystal, which should give zero, µΩ·cm": 10.8, "states at the Fermi level, per eV and atom": 0.34, "the perfect crystal's states there": 0.23, "energy over the perfect crystal, eV per atom": 0.091}}, "the methods' range, as % of their mean": 5, "each element's rough share of the states at the Fermi level within the atoms' spheres, in r²SCAN, %": {"Al": 38, "Re": 62}, "the relaxed cells, in PBEsol": {"density, g/cm³": 5.12, "the perfect crystal's density, g/cm³": 5.14, "swelling over the perfect crystal with as many sites, % by volume (unsure by 0.5 points or more)": 0.5, "the largest principal strain of any cell against the perfect crystal, at equal volumes, % (unsure by up to 2 points)": 1.6, "rms move of the atoms from their sites, Å": 0.26, "shortest and typical distance from an atom of the first element to the nearest of the second, Å": {"Re–Re": [2.49, 3.79], "Re–Al": [2.47, 2.53], "Al–Al": [2.48, 2.66]}}, "the first cell": {"vectors, Å": [[7.668, 6.667, -8.929], [-11.461, 3.336, -8.893], [-0.006, 13.259, 8.869]], "atoms, Å": [["Al", -5.18, 12.86, 0.06], ["Al", -2.46, 13.18, 4.4], ["Al", -2.39, 13.15, -0.04], ["Al", 2.5, 20.08, -4.47], ["Al", 3.82, 17.47, -3.63], ["Al", -3.9, 15.34, 0.38], ["Al", 3.82, 17.49, -0.94], ["Al", -3.71, 15.69, 3.36], ["Al", -2.41, 11.27, 2.16], ["Al", 2.52, 8.6, -10.9], ["Al", -5.17, 11.3, 2.39], ["Al", -2.47, 1.9, -2.48], ["Al", -1.27, 16.44, -8.97], ["Al", 1.36, 16.42, -4.52], ["Al", -6.23, 10.12, -0.09], ["Al", -1.32, 16.69, -4.51], ["Al", -0.05, 14.08, -3.63], ["Al", -0.07, 19.08, -8.04], ["Al", -0.03, 14.05, -0.99], ["Al", 0.1, 19.1, -5.36], ["Al", 1.41, 14.63, -6.93], ["Al", -1.29, 18.44, -2.18], ["Al", -1.32, 14.68, -6.6], ["Al", 1.49, 18.44, -2.29], ["Al", -1.33, 16.43, -0.02], ["Al", 1.47, 3.57, -4.48], ["Al", 1.35, 16.42, -0.05], ["Al", -1.37, 3.53, -4.48], ["Al", 0.01, 14.39, 5.05], ["Al", 0.05, 5.61, -8.32], ["Al", 0.0, 0.81, -1.04], ["Al", -0.05, 5.81, -5.52], ["Al", 1.4, 14.64, 2.26], ["Al", -1.34, 5.56, -2.22], ["Al", -1.32, 14.59, 2.21], ["Al", 1.45, 5.43, -2.21], ["Al", -0.06, 3.24, -2.19], ["Al", -5.42, 6.71, -8.93], ["Al", -2.44, 6.6, -4.48], ["Al", -2.23, 6.85, -9.03], ["Al", -5.22, 6.73, -4.5], ["Al", -3.96, 4.23, -3.69], ["Al", -3.96, 8.98, -8.25], ["Al", -3.58, 4.15, -1.06], ["Al", -3.91, 9.08, -5.48], ["Al", -2.37, 4.56, -6.75], ["Al", -5.17, 8.65, -2.28], ["Al", -5.27, 4.55, -6.38], ["Al", -2.33, 8.5, -2.28], ["Al", -3.84, 6.71, -6.82], ["Al", -1.57, 10.14, -8.96], ["Al", 1.3, 10.01, -4.6], ["Al", 1.59, 10.5, -8.79], ["Al", -1.35, 9.97, -4.55], ["Al", 0.13, 7.52, -3.66], ["Al", -0.13, 12.45, -8.12], ["Al", 0.26, 12.35, -5.56], ["Al", 1.45, 8.04, -6.58], ["Al", -1.32, 11.87, -2.24], ["Al", -1.39, 7.98, -6.63], ["Al", 1.43, 11.9, -2.3], ["Al", -1.28, 9.79, -0.05], ["Al", -10.05, 13.08, -4.48], ["Al", 1.38, 9.76, -0.04], ["Al", -1.32, 9.83, 4.45], ["Al", -3.83, 17.46, -12.38], ["Al", 0.14, 12.4, 1.02], ["Al", -3.79, 17.56, -9.66], ["Al", 0.06, 12.16, 3.79], ["Al", 1.32, 8.04, 2.12], ["Al", -1.37, 11.87, 6.59], ["Al", -1.32, 7.95, 2.2], ["Al", -10.02, 15.2, -2.34], ["Al", 2.56, 13.09, -8.92], ["Al", 5.25, 13.45, -4.47], ["Al", -2.36, 6.79, -0.06], ["Al", 2.49, 13.43, -4.51], ["Al", 3.82, 11.16, -3.98], ["Al", -3.87, 8.99, 0.76], ["Al", 3.73, 10.79, -1.04], ["Al", 3.87, 15.72, -5.46], ["Al", 5.3, 11.37, -6.66], ["Al", 2.47, 15.22, -2.28], ["Al", 5.22, 15.24, -2.23], ["Al", 2.5, 13.32, -0.06], ["Al", -6.31, 16.69, -4.51], ["Al", -6.32, 16.38, -8.9], ["Al", 2.46, 13.27, 4.44], ["Al", -7.46, 14.22, -3.68], ["Al", 3.84, 15.66, 0.83], ["Al", -7.29, 14.16, -1.01], ["Al", 3.8, 15.79, 3.49], ["Al", -6.29, 14.56, -6.45], ["Al", -9.02, 5.34, -11.29], ["Al", 2.48, 11.14, 2.31], ["Al", -6.42, 18.68, -2.37], ["Al", 6.3, 16.62, -0.06], ["Al", -2.24, 20.16, -4.42], ["Al", -2.38, 20.08, -8.97], ["Al", -5.41, 20.23, -4.46], ["Al", -3.84, 17.92, -4.44], ["Al", -3.83, 22.31, -8.05], ["Al", -3.77, 17.83, -0.25], ["Al", -3.84, 9.08, -14.2], ["Al", -2.29, 17.93, -6.85], ["Al", -5.37, 8.53, -11.01], ["Al", -5.35, 17.94, -6.86], ["Al", -2.6, 8.67, -11.05], ["Al", -3.81, 20.03, -6.62], ["Al", -3.8, 6.26, -11.15], ["Al", 2.5, 6.66, -8.94], ["Al", -6.29, 9.74, -13.39], ["Al", 5.2, 6.83, -8.97], ["Al", 2.55, 6.4, -4.53], ["Al", 3.71, 9.28, -7.81], ["Al", -7.94, 7.67, -9.59], ["Al", 3.76, 8.95, -5.16], ["Al", 5.12, 18.0, 2.02], ["Al", 2.44, 8.66, -2.41], ["Al", 2.43, 4.74, -6.89], ["Al", -6.25, 12.05, -11.14], ["Al", -6.31, 10.16, -4.61], ["Al", -6.36, 10.02, -8.93], ["Al", -9.06, 10.27, -4.48], ["Al", -7.74, 7.86, -4.07], ["Al", -7.47, 12.35, -7.97], ["Al", 0.16, 14.24, -9.91], ["Al", -6.27, 8.16, -6.65], ["Al", -9.03, 11.91, -2.12], ["Al", -9.11, 7.8, -6.57], ["Al", -6.38, 11.93, -2.41], ["Al", -1.42, 3.04, 0.08], ["Al", -2.53, 13.2, -13.34], ["Al", -10.11, 6.29, -8.78], ["Al", 6.31, 10.02, -4.44], ["Al", -3.9, 10.78, -12.14], ["Al", 0.21, 5.56, 0.72], ["Al", -3.9, 11.5, -9.08], ["Al", 0.03, 5.79, 3.45], ["Al", -2.43, 11.28, -15.47], ["Al", -5.2, 15.29, -11.23], ["Al", 6.2, 8.01, -6.57], ["Al", -2.4, 15.28, -11.31], ["Al", -5.23, 13.7, -8.88], ["Al", -2.36, 13.04, -4.54], ["Al", -2.44, 13.78, -8.97], ["Al", -5.21, 12.69, -4.87], ["Al", -3.72, 10.82, -3.56], ["Al", -3.82, 15.85, -7.75], ["Al", -3.67, 10.84, -0.94], ["Al", -3.9, 15.27, -4.77], ["Al", -2.55, 11.27, -6.66], ["Al", -5.08, 15.93, -2.21], ["Al", -2.41, 15.41, -2.31], ["Al", -4.05, 13.33, -2.35], ["Al", -9.01, 16.63, 0.01], ["Al", -6.27, 2.83, -4.43], ["Al", -6.34, 16.78, 0.04], ["Al", -1.42, 9.7, -13.35], ["Al", 0.06, 7.41, -11.97], ["Al", -7.58, 5.84, -7.62], ["Al", 0.22, 8.18, -9.03], ["Al", -7.63, 5.37, -4.76], ["Al", -6.2, 14.6, 2.03], ["Al", -1.46, 12.12, -11.0], ["Al", -1.27, 21.28, -6.77], ["Al", 1.43, 12.11, -11.19], ["Al", 0.02, 9.93, -11.08], ["Re", -3.77, 13.5, 2.16], ["Re", 3.88, 19.62, -2.28], ["Re", 0.07, 16.89, -6.74], ["Re", 0.01, 16.26, -2.28], ["Re", 0.03, 16.85, 2.2], ["Re", -3.84, 6.39, -2.3], ["Re", 0.06, 7.43, -1.02], ["Re", -0.12, 10.15, -6.87], ["Re", 0.03, 9.7, -2.36], ["Re", -0.05, 10.22, 2.19], ["Re", -3.76, 19.68, -11.11], ["Re", 2.67, 11.35, -6.46], ["Re", 3.92, 13.55, -6.76], ["Re", 3.84, 13.03, -2.28], ["Re", 3.77, 13.52, 2.21], ["Re", -7.63, 16.37, -2.22], ["Re", -7.71, 7.48, -12.26], ["Re", 3.83, 6.96, -6.73], ["Re", -7.59, 9.85, -11.1], ["Re", 2.38, 6.93, -0.18], ["Re", -7.68, 12.39, -5.39], ["Re", -7.98, 10.03, -6.85], ["Re", -7.62, 9.7, -2.33], ["Re", -0.06, 3.49, 2.23], ["Re", -3.85, 13.09, -11.1], ["Re", -5.22, 10.91, -6.88], ["Re", -3.7, 13.59, -6.71], ["Re", -7.64, 3.54, -6.57]]}, "notes_on_the_results": {"doubts": ["Even with no defects, the shaken crystal's atoms ended 0.09 Å (rms) from the sites that another functional gave, though it has no imaginary phonon in our other runs. "]}, "run_times": ["relaxations with the learned potential PET-MAD, and not DFT, 4 runs (196 atoms): 116 to 1,201 s each on 4 vCPUs (AMD EPYC).", "PBEsol relaxation, in VASP, 6 runs (196 atoms): 554 to 3,169 s each on 32 vCPUs (AMD EPYC).", "r²SCAN single point with optical matrix elements, in VASP, 6 runs (196 atoms): 1,415 to 2,949 s each on 32 vCPUs (AMD EPYC, Intel Xeon).", "PBEsol single point with optical matrix elements, in VASP, 6 runs (196 atoms): 966 to 1,959 s each on 32 vCPUs (AMD EPYC).", "LDA single point with optical matrix elements, in VASP, 6 runs (196 atoms): 743 to 1,719 s each on 32 vCPUs (AMD EPYC, Intel Xeon)."]}